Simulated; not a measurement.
{"formula": "Y2RhAgGa4", "space_group": "Amm2", "property": "Bader charges", "method": {"name": "r²SCAN, with Bader's analysis of the density", "program": "our DFT code", "known_error": "In our tests on over 100 crystals, our DFT code's and VASP's mean charges of an element differed by 0.01 e in the median, and by about 0.3 e at most, in perchlorates, where our DFT code's match a calculation with all the electrons."}, "notes": ["Sites are numbered by element in the order of the structure's list, and are given only where an element's atoms differ by 0.05 e or more.", "A Bader charge is not an oxidation state: in a salt it's usually smaller, and in an alloy it also counts how the atoms share the space.", "Our own script averages the atoms' charges, and gives any maximum of the density on a bond between two like atoms of a non-metal or metalloid to those atoms.", "Electrons between the atoms, as in an electride, count as an atom's unless the density has a maximum there."], "structure": {"cell": {"a": 6.619, "b": 4.407, "c": 10.18}, "sites": [["Y", "2a", 0, 0, 0], ["Y", "2b", 0.5, 0, 0.175], ["Rh", "2a", 0, 0, 0.2872], ["Ag", "2b", 0.5, 0, 0.8833], ["Ga", "4c", 0.1907, 0, 0.7122], ["Ga", "4c", 0.2999, 0, 0.458]], "relaxed_in": "r²SCAN", "starting_structure": "a calculated one from the Open Quantum Materials Database"}, "values": {"mean_charges_e": {"Y": 1.67, "Rh": -1.25, "Ag": -0.92, "Ga": -0.29}, "charges_of_unlike_sites_e": {"Ga1": -0.25, "Ga2": -0.33}, "mean_basin_volumes_Å3": {"Y": 15.5, "Rh": 22.3, "Ag": 21.3, "Ga": 18.5}}, "ground_state": {"method": "r²SCAN", "program": "our DFT code", "energy_above_hull_meV_per_atom": 45, "magnetic_order": "none"}, "run_times": {"this_property": ["Our DFT code, r²SCAN single point with Bader charges (8 atoms, 600 k-points): 40 s on 4 vCPUs (AMD EPYC)."]}}